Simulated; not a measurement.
{"formula": "Zr5TaRu6", "space_group": "Immm", "property": "orbital make-up of the electronic states", "method": {"name": "r²SCAN, with Löwdin's projections of the states", "program": "our DFT code", "known_error": "In our tests on 61 crystals, our DFT code and VASP agreed within 0.05 eV on a centre and 1 point on a share nine times in ten, but another choice of orbitals often changes a share by 10 to 60% of itself, and typically moves a centre by 0.1 eV, or by 0.3 for an early metal's d and 0.7 for a metal's p."}, "notes": ["Our DFT code projects the states on free atoms' orbitals, made orthogonal by Löwdin's method, and our own script averages over energy, so counts and shares are approximate.", "A shell's centre is the mean energy of the middle 80% of its filled states, over all its element's atoms, and its marks are the means around their 10% and 90% points. Its count includes its share of the bonds, so a formally empty shell has one too.", "Energies are from the Fermi level, and states are counted down to −12 eV, or −17 for Zr 4d and Ta 5d. A shell may have gaps between its marks, so its centre is a mean and needn't be a level. Weight in a distant band can pull a mark far out, and the centre too.", "Densities of states are of both spins, and are converged to about 5%, except beside narrow peaks and in dips. Those at the Fermi level are averaged over about 0.1 eV, so beside a steep edge they take in its tail.", "The rest of the states lies in shells that aren't named, such as most elements' outer s, or in no orbital, as between the atoms. Most metals' empty p shells aren't projected on, so their neighbours' counts and shares take in part of that weight.", "These states are calculated without spin–orbit coupling, which would split Ta 5d."], "values": {"filled_shells": {"Zr 4d": {"electrons_per_atom": 2.9, "centre_eV": -3.22, "lower_mark_eV": -4.9, "upper_mark_eV": -1.2}, "Ta 5d": {"electrons_per_atom": 3.7, "centre_eV": -3.45, "lower_mark_eV": -4.9, "upper_mark_eV": -1.3}, "Ru 4d": {"electrons_per_atom": 7.4, "centre_eV": -3.13, "lower_mark_eV": -4.6, "upper_mark_eV": -1.8}}, "states_at_the_fermi_level_per_eV_per_atom": 0.4, "mean_states_per_eV_per_atom_in_ranges_from_the_fermi_level": {"−1.5 to 0 eV": 0.31, "−0.3 to 0 eV": 0.27, "0 to 0.3 eV": 0.56, "0 to 1.5 eV": 1.21}, "shares_at_the_fermi_level_percent": {"Ru 4d": 52, "Zr 4d": 30, "Ta 5d": 8, "the rest": 9}, "states_at_the_fermi_level_per_eV_per_atom_of_its_element": {"Zr 4d": 0.29, "Ta 5d": 0.39, "Ru 4d": 0.42}}, "structure": {"cell": {"a": 4.581, "b": 6.48, "c": 13.746}, "sites": [["Zr", "2a", 0, 0, 0], ["Zr", "4i", 0, 0, 0.3347], ["Zr", "4j", 0.5, 0, 0.167], ["Ta", "2d", 0.5, 0, 0.5], ["Ru", "4h", 0, 0.2437, 0.5], ["Ru", "8l", 0, 0.2534, 0.1638]], "relaxed_in": "r²SCAN", "starting_structure": "a calculated one from the Alexandria database"}, "ground_state": {"method": "r²SCAN", "program": "our DFT code", "energy_above_hull_meV_per_atom": 12, "magnetic_order": "none"}, "notes_on_the_results": {"notes": ["Within 1.5 eV of the Fermi level the density of states, per eV and atom and averaged over about 0.1 eV, is highest (1.51) at +1.15 eV. Within 1.5 eV of the Fermi level it is lowest (0.19) at −0.30 eV."]}, "run_times": {"this_property": ["Our DFT code, r²SCAN single point with density of states (12 atoms, 8×8×8 k-mesh, 15×15×15 k-mesh for the density of states): 63 s on 16 vCPUs (AMD EPYC)."]}}